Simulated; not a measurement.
{"formula": "Sc4FeZn3", "space_group": "P4/mmm", "property": "magnetic ground state among collinear orders", "method": {"name": "r²SCAN", "program": "dft", "known_error": "On metals of V to Ni other than oxides and halides in our tests, it told rightly whether a magnet has a net moment or is an antiferromagnet in 82 of 96, made strong magnets' net moments 14% too large on average, and gave moments to 13 of 22 that have no magnetic order. Its competing phases and elements may have used any of our builds. Put on one zero, their energies agreed within 0.13 meV per atom in nine of ten, but about one magnetic run in fifty ended in another state."}, "notes": ["The moments are spins alone, and a site's is that within a sphere whose radius is about 0.4 of its atom's shortest bond.", "A label such as Sc1 counts that element's sites, in the structure's order.", "Moments that are too large can reverse the polarisation's sign, as they do in iron.", "r²SCAN puts the magnetic metals Cr, Fe and Co too low in energy beside many of their compounds, so one that has been made can seem unstable, most of all where that element is among its competing phases.", "In our tests r²SCAN made most magnetic metals' net moments too large, a few by over half. A weak moment can be several times too large, and even a large one may not be real."], "caution": "Some of these results are doubtful; see the notes after them.", "structure": {"cell": {"a": 3.293, "c": 13.317}, "sites": [["Sc", "2g", 0, 0, 0.116], ["Sc", "2g", 0, 0, 0.3735], ["Fe", "1c", 0.5, 0.5, 0], ["Zn", "1d", 0.5, 0.5, 0.5], ["Zn", "2h", 0.5, 0.5, 0.2458]], "relaxed_in": "r²SCAN", "starting_structure": "a calculated one from the Alexandria database"}, "values": {"magnetic_order": "ferromagnetic", "kind_of_order_is_decided_in_this_method": false, "net_moment_μB_per_formula_unit": 0.87, "magnetisation_T": 0.071, "site_moments_μB": {"Sc1": -0.35, "Sc2": -0.03, "Fe": 2.4, "Zn2": -0.03}, "spin_polarisation_at_fermi_level_percent": -21, "list_of_orders": [{"order": "spins opposed in none of the Fe–Fe pairs at 3.29 Å and all at 13.32 Å", "energy_meV_per_magnetic_atom": -3.3}, {"order": "parallel spins, with some smaller moments reversed", "energy_meV_per_magnetic_atom": 0}, {"order": "spins opposed in none of the Fe–Fe pairs at 3.29 Å and half at 13.32 Å", "energy_meV_per_magnetic_atom": 3.1}, {"order": "spins opposed in 1/4 of the Fe–Fe pairs at 3.29 Å and none at 13.32 Å", "energy_meV_per_magnetic_atom": 82}, {"order": "spins opposed in all of the Fe–Fe pairs at 3.29 Å and none at 13.32 Å (1.3 μB on Fe)", "energy_meV_per_magnetic_atom": 179}]}, "ground_state": {"method": "r²SCAN", "program": "dft", "energy_above_hull_meV_per_atom": 51}, "notes_on_the_results": {"notes": ["By their coarse meshes of k-points, the list's energies can be several meV off.", "The polarisation is averaged over about 0.1 eV, and is negative since it favours the minority spin.", "The magnetic order is undecided, since the lowest states are too close to rank with confidence. One of them has opposed spins and no net moment, and the values are for another. The opposed moments on Sc are too small to count in the order's name, and over 0.5 μB they would make it ferrimagnetic.", "This is the lowest state found from 11 collinear starts. The list's distances and energies, per Fe, are from rougher runs with fewer k-points, on the structure relaxed from parallel spins. With the two compared states relaxed and with the full k-points, the best other state lies 4.8 meV per Fe higher. The comparison of the orders leaves out another run of the search, which is antiferromagnetic, with a net 0.0 μB per formula unit, and lies 0.5 meV per Fe above this state, though it may have another k-mesh and is from another build of the DFT code. The list leaves out further states, from +91 up."]}}